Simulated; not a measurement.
{"formula": "C20H22N8Pd", "space_group": "P-1", "property": "band gap", "method": {"name": "HSE06, without phonons or spin–orbit coupling, but for the values that name the coupling", "program": "dft", "known_error": ""}, "notes": ["Coordinates of k are in the reciprocal axes of the conventional cell."], "structure": {"cell": {"a": 5.494, "b": 8.287, "c": 10.631, "alpha": 88.56, "beta": 78.82, "gamma": 75.45}, "sites": [["Pd", "1a", 0, 0, 0], ["C", "2i", 0.0063, 0.4078, 0.7404], ["C", "2i", 0.0426, 0.7339, 0.199], ["C", "2i", 0.1647, 0.4894, 0.7863], ["C", "2i", 0.2153, 0.285, 0.9478], ["C", "2i", 0.2722, 0.427, 0.8905], ["C", "2i", 0.3039, 0.2089, 0.0594], ["C", "2i", 0.3218, 0.7536, 0.4779], ["C", "2i", 0.3866, 0.8859, 0.6761], ["C", "2i", 0.4638, 0.128, 0.2198], ["C", "2i", 0.4945, 0.2454, 0.432], ["N", "2i", 0.0591, 0.2066, 0.9025], ["N", "2i", 0.2241, 0.0733, 0.1018], ["N", "2i", 0.3255, 0.0198, 0.205], ["N", "2i", 0.4554, 0.2487, 0.1314], ["H", "2i", 0.0822, 0.5464, 0.3404], ["H", "2i", 0.1652, 0.8032, 0.2299], ["H", "2i", 0.1508, 0.7176, 0.5288], ["H", "2i", 0.2028, 0.6024, 0.743], ["H", "2i", 0.1929, 0.8754, 0.718], ["H", "2i", 0.2584, 0.8767, 0.4385], ["H", "2i", 0.3157, 0.2213, 0.485], ["H", "2i", 0.3659, 1.0106, 0.6367], ["H", "2i", 0.3945, 0.4901, 0.9276], ["H", "2i", 0.412, 0.6666, 0.397], ["H", "2i", 0.4415, 0.3684, 0.3901]], "relaxed_in": "r²SCAN+rVV10", "starting_structure": "a measured one from the Crystallography Open Database"}, "values": {"band_gap_eV": 3.15, "gap_type": "indirect", "valence_top_at": "zone-boundary point k = (0.5, 0.5, 0.5)", "conduction_bottom_at": "zone-boundary point k = (0.5, 0, 0)", "least_direct_gap_eV": 3.2, "least_direct_gap_at": "zone-boundary point k = (0.5, 0, 0.5)", "band_gap_with_spin_orbit_eV": 3.13}, "ground_state": {"method": "r²SCAN+rVV10", "program": "dft", "energy_above_hull_meV_per_atom": 176, "band_gap_eV": 2.32, "magnetic_order": "none"}, "notes_on_the_results": {"notes": ["The gap with spin–orbit coupling is HSE06's, less the 0.02 eV that the coupling takes from the gap in r²SCAN on this structure.", "The remaining notes are on the crystal's structure and ground state.", "Its volume ends 5% smaller than in the measured structure from which it began. The calculation leaves out thermal and zero-point expansion."]}, "run_times": {"this_property": ["HSE06 single point with band energies (51 atoms, 30 k-points, bands at 7 k-points): 26 s on 32 vCPUs (AMD EPYC).", "r²SCAN single point, 2 runs (51 atoms): 6 s (24 k-points) and 17 s (105 k-points) on 16 vCPUs (AMD EPYC).", "r²SCAN single point with band energies, 3 runs (51 atoms, 24 k-points): from 8 s (bands at 15 k-points) to 24 s (bands at 109 k-points) on 16 vCPUs (AMD EPYC), summing to 46 s.", "r²SCAN+SOC single point with band energies (51 atoms, 24 k-points, with a search for the band edges over many further k-points): 21 s on 16 vCPUs (AMD EPYC).", "Together these used 38 vCPU-minutes.", "Of these, the runs added for a study of the band edges with spin–orbit coupling (methods run: r²SCAN, r²SCAN+SOC) used 24 vCPU-minutes.", "A calculation may also rest on runs that weren't added for it."]}}